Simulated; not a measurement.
{"formula": "Ag2PdF8", "space_group": "C2/m", "property": "lattice thermal conductivity", "of": {"temperature_K": 300}, "method": {"name": "harmonic phonons by finite displacements in r²SCAN", "program": "Our DFT code for the forces and phonopy 4.13 for the interpolation, with our own scripts for the force constants and sums", "known_error": "In our tests of r²SCAN, 11 of 136 crystals with a measured structure had an imaginary mode, and in 7 crystals whose lowest mode was at 20i to 73i cm⁻¹, VASP's lay within 9 cm⁻¹ of it."}, "notes": ["Its magnetic state has less symmetry than its space group, as has any distortion that comes with it, which can split modes, and where it makes two kinds of one named point, the softer is listed.", "Wavevectors q are in the reciprocal axes of the conventional cell.", "The remaining notes are on the crystal's structure and ground state.", "r²SCAN can choose the wrong magnetic order, or give one to a crystal that really has none."], "caution": "The crystal's structure or ground state is in some doubt; see the notes after the results.", "structure": {"cell": {"a": 9.01, "b": 7.105, "c": 4.659, "beta": 96.83}, "sites": [["Ag", "4i", 0.3582, 0, 0.7309], ["Pd", "2a", 0, 0, 0], ["F", "4i", 0.1259, 0, 0.6941], ["F", "4i", 0.4159, 0, 0.2476], ["F", "8j", 0.1302, 0.1877, 0.1932]], "relaxed_in": "r²SCAN", "starting_structure": "a calculated one from the Alexandria database"}, "values": {"conductivity_W_per_m_K": null}, "ground_state": {"method": "r²SCAN", "program": "our DFT code", "energy_above_hull_meV_per_atom": 37, "magnetic_order": "antiferromagnetic"}, "notes_on_the_results": {"notes": ["No conductivity was calculated, since the Boltzmann equation needs every phonon to be real.", "There are imaginary modes at 3 of the 8 wavevectors that were calculated. The lowest calculated mode is 71i cm⁻¹ at q = (1/2, 1/2, 1/2). It has 69% of its kinetic energy on F and 31% on Pd. F moves furthest. So the crystal would distort at 0 K, unless zero-point motion prevents it. Heat can make such a structure stable, which harmonic phonons can't show.", "The remaining notes are on the crystal's structure and ground state.", "Without a U, the gap in r²SCAN of a compound with moments on an open d shell can be several times too narrow."]}, "run_times": {"this_property": ["Our DFT code, r²SCAN single point, 163 runs (spin-polarised): from 36 s (22 atoms, 216 k-points) to 3.6 min (44 atoms, 108 k-points) on 16 vCPUs, summing to 4.7 h.", "Our DFT code, PBEsol+U single point, 4 runs (22 atoms, spin-polarised): from 9 s to 17 s (both of those: 18 k-points, light settings) on 4 vCPUs (AMD EPYC), summing to 53 s.", "Our DFT code, PBEsol+U single point, 2 runs (22 atoms, 144 k-points, spin-polarised): 23 to 39 s each on 16 vCPUs (Intel Xeon).", "Our DFT code, PBEsol+U search for the lowest filling of the orbitals, 2 runs (22 atoms, spin-polarised, light settings): 10 s (8 k-points) and 12 s (9 k-points) on 4 vCPUs (AMD EPYC).", "Our DFT code, PBEsol+U relaxation (22 atoms, 64 k-points, spin-polarised, 8 steps): 27 s on 16 vCPUs (Intel Xeon).", "Our DFT code, PBEsol+U single point with band energies, 2 runs (22 atoms, 144 k-points, spin-polarised): 45 s (bands at 14 k-points) and 68 s (bands at 196 k-points) on 16 vCPUs (Intel Xeon).", "Our DFT code, PBEsol+U DFPT permittivity and Born charges with their ground state (22 atoms, 96 k-points, further k-points of its own for the field's response, spin-polarised): 2.9 min on 16 vCPUs (Intel Xeon).", "phonopy, phonon spectrum and thermal properties from given force constants (11 atoms): 5 s on 4 vCPUs (AMD EPYC).", "phonopy, phonon density of states from given force constants (11 atoms): 3 s on 4 vCPUs (AMD EPYC).", "Together these used 77 vCPU-hours."]}}